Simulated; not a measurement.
{"formula": "Eu2B5O9(OH)·H2O", "space_group": "P1", "property": "refractive index and optical absorption", "method": {"name": "r²SCAN by independent particles, moved to HSE06's gap, without excitons, local fields, phonons or spin–orbit coupling", "program": "dft", "known_error": "We have no test on magnets, and in our tests on 54 other crystals with direct gaps over 1.2 eV, it missed the refractive index measured below the gap by 3% on average."}, "notes": ["The onsets share the error of HSE06's gap. In our tests on three rock-salt chalcogenides of divalent europium, HSE06's gap was 1 to 1.5 eV narrower than the measured one, and we have no test on its other compounds.", "The remaining notes are on the crystal's structure and ground state.", "r²SCAN can make the volume of a compound of divalent Eu 5% too small.", "r²SCAN puts europium's filled 4f states too high, so the real gap may be much wider than r²SCAN's.", "r²SCAN can choose the wrong magnetic order, or give one to a crystal that really has none."], "caution": "Some of these results are doubtful; see the notes after them.", "values": {"refractive_index_at_long_wavelengths": 1.66, "electronic_permittivity": 2.76, "refractive_index_at_589_nm": 1.68, "refractive_index_at_589_nm_by_polarisation": {"at 55° from b": 1.67, "at 42° from c": 1.68, "at 25° from a": 1.7}, "birefringence_at_long_wavelengths": 0.031, "birefringence_at_589_nm": 0.031, "abbe_number": 40, "onset_of_direct_absorption_at_1_per_μm_eV": 3.9, "onset_above_band_gap_eV": 0.81, "onset_of_direct_absorption_at_10_per_μm_eV": 4.31, "direct_absorption_at_589_nm_per_μm": 0, "efficiency_of_an_ideal_solar_cell_0.5_μm_thick_by_direct_absorption_percent": 1.0}, "structure": {"cell": {"a": 6.382, "b": 6.495, "c": 6.518, "alpha": 76.21, "beta": 60.87, "gamma": 61.37}, "sites": [["Eu", "1a", 0, 0, 0], ["Eu", "1a", 0.1779, 0.3902, 0.4174], ["H", "1a", 0.0551, 0.9184, 0.482], ["H", "1a", 0.3679, 0.8808, 0.5023], ["H", "1a", 0.7849, 0.9036, 0.5413], ["B", "1a", 0.3381, 0.3454, 0.9241], ["B", "1a", 0.5766, 0.4388, 0.5127], ["B", "1a", 0.5856, 0.5852, 0.8292], ["B", "1a", 0.5914, 0.9035, 0.9786], ["B", "1a", 0.8282, 0.4929, 0.0716], ["O", "1a", 0.0825, 0.3414, 0.0751], ["O", "1a", 0.1851, 0.996, 0.5615], ["O", "1a", 0.3483, 0.5463, 0.9753], ["O", "1a", 0.4113, 0.3394, 0.6737], ["O", "1a", 0.5031, 0.8384, 0.8621], ["O", "1a", 0.5341, 0.1324, 0.9942], ["O", "1a", 0.6295, 0.4256, 0.2851], ["O", "1a", 0.6716, 0.5498, 0.5765], ["O", "1a", 0.7572, 0.744, 0.0756], ["O", "1a", 0.8202, 0.4409, 0.87], ["O", "1a", 0.9676, 0.8568, 0.4243]], "relaxed_in": "r²SCAN", "starting_structure": "a guess, made by putting other elements into another crystal's structure, and relaxing or resizing it with learned potentials"}, "ground_state": {"method": "r²SCAN", "program": "dft", "energy_above_hull_meV_per_atom": 7, "magnetic_order": "ferromagnetic", "kind_of_order_is_decided_in_this_method": false}, "notes_on_the_results": {"notes": ["Every transition is moved up by 2.24 eV, which makes the least direct gap 3.10 eV, as in HSE06. That is also its band gap, to within 0.02 eV.", "The transition across r²SCAN's least direct gap, at Γ, is forbidden or nearly so: its Kane energy 2|p|²/m is under 0.01 eV. No transition at that point up to 3.0 eV higher has a mean Kane energy of 1 eV.", "Direct absorption that is under 1 per μm, but can still matter in a thick piece, begins at the least direct gap of 3.10 eV.", "Some polarisation reaches 1 per μm at 3.78 eV, and at 4.02 eV all of them do, a spread of 0.24 eV. The first polarisation lies nearly perpendicular to the bc plane and the last at 31° from b, 87° apart.", "Up to 10 eV, the mean ε₂, smoothed by 0.1 eV, has peaks of 0.90 at 4.4 eV and 0.68 at 5.3 eV.", "Sunlight (AM1.5G) offers 1.4 mA/cm² above the band gap of 3.09 eV, of which a film 500 nm thick on a mirror, with no reflection at its front, absorbs 0.4. With only the radiative loss of a perfect absorber with that gap, a film's efficiency would be 1.0%. That is as uncertain as the absorption near the edge.", "The shift exceeds the gap that it corrects, so the strength of the absorption near the edge is uncertain. Where that absorption is strong, the index is uncertain too, even at long wavelengths. In a magnet one shift for all transitions is crude, and those within an ion's own shell, which colour many such crystals, are missing. r²SCAN misplaces the f levels of Eu, so the transitions from or to them are unreliable.", "The remaining notes are on the crystal's structure and ground state.", "Going by its formulas, the lowest mixture of competing phases holds more trivalent Eu than the crystal does. r²SCAN binds that ion too weakly, and so puts the crystal too low against that mixture.", "The magnetic order is undecided, since the lowest states are too close to rank with confidence.", "The gap depends on the order: in r²SCAN and on the same k-points, another state, with opposed spins and no net moment, has a gap that is 0.09 eV wider."]}, "run_times": {"this_property": ["HSE06 single point with band energies (21 atoms, 48 k-points, bands at 4 k-points, spin-polarised): 1.8 min on 16 vCPUs (Intel Xeon).", "r²SCAN single point with independent-particle optics (21 atoms, 216 k-points, 141 bands, k·p interpolation between the k-points, spin-polarised): 4.0 min on 16 vCPUs (Intel Xeon).", "r²SCAN single point with independent-particle optics (21 atoms, 216 k-points, 1 k-point for the optics, 50 empty bands, spin-polarised): 95 s on 16 vCPUs (Intel Xeon).", "Together these used 2.0 vCPU-hours."]}}